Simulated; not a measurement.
{"material": "amorphous SiO₂/largely crystalline HfO₂ with an oxide layer of 50% Nb and 50% Sc, at 10.9×10¹⁴ cations/cm²", "family": "thinner and thicker dipole layers between amorphous silica and largely crystalline hafnia", "design": {"dopant": "Nb", "codopant": "Sc", "share": 50, "cations": 12}, "added_cations_1e14_per_cm2": {"Nb": 5.44, "Sc": 5.44}, "method": "Learned potentials made this structure. NEP89 quenched the two films, and PET-MAD relaxed them, and then, with every mass set to 25 u, melted the middle of the stack at 5000 K, held it at 3200 K for 4.5 ps, cooled it to 1400 K in 9 ps and then to 100 K, and relaxed it. r²SCAN at 500 eV (PAW, Γ point, dipole correction) then relaxed it for up to 12 steps, towards 0.12 eV/Å. Atoms tagged 0 stayed where the potentials put them, and those tagged 2 moved as one body. The undoped stacks' and crystalline oxides' values were calculated beforehand in the DFT code, with the same PAW files. A threshold shift is the vacuum step of a blank, which is the same stack with a layer of HfO₂, less this stack's. The blank's layer has as many cations as this one. What HSE06 adds to the blank is taken from a blank with eight. No cell was tested for whether bonds still join the silica to the hafnia.", "check_against_measurements": "At this dose the method failed its check. With La, Al and Y, mean shifts from the blank were 0.37 V off, where predicting no shift gives 0.29, though the three came out in the measured order. From the stack with no layer, which wasn't the check's zero, they were 0.20 V off. The measured values were interpolated or scaled from other doses, and the other elements and quantities are unchecked at this one. No measured shift was compared for Nb. Measured with Sc alone, in other stacks: −0.05 V for a whole film of its oxide, with fixed charge taken out (Adachi et al., ECS Transactions 11(4), 157, 2007).", "limits": "There is no silicon channel, gate metal or fixed charge, and the layer was put at the interface by hand. The potentials have no explicit long-range electrostatics. PET-MAD's energies favour large dipoles more than r²SCAN's do, so it probably exaggerates differences between layers. The slab's free faces can set its gap. The melt's height is fixed by an assumed volume for each oxide, which the added thickness mostly repeats.", "note": "This is one small glass. Its step scatters from glass to glass by 0.6 to 1.2 V, depending on the layer, so only the mean of many is a prediction. A state's shares are as the DFT code divides it among the atoms, and another division would give other shares.", "zero_of_the_shifts": "The blank only adds HfO₂ to HfO₂, which should shift nothing, yet its vacuum step lies 0.41 ± 0.05 V from that of the stack with no layer, for an unknown cause. So the zero of these shifts is unsure by about that much, and those from the blank were mostly more negative than the measured ones. This layer's mean shift is negative from the blank and positive from the stack with no layer, so the calculation doesn't show which way it moves a threshold.", "threshold_shift_of_all_cells_V": {"mean": -0.199, "standard_error": 0.065, "cells": 128, "mean_from_the_stack_with_no_layer": 0.211}, "r2SCAN": {"vacuum_step_hafnia_less_silica_eV": -0.976, "slab_gap_eV": 3.617, "highest_filled_state_shares": {"O": 0.95, "Si": 0.0, "Hf": 0.05, "Nb": 0.0, "Sc": 0.0}, "lowest_empty_state_shares": {"O": 0.3, "Si": 0.01, "Hf": 0.01, "Nb": 0.62, "Sc": 0.07}, "threshold_shift_V": -0.035, "largest_force_left_eV_per_angstrom": 0.078, "dopants": {"Nb": {"effective_coordination_number": 5.03, "oxygen_bond_angstrom": 1.934, "share_of_its_oxygens_on_Si": 0.24, "share_of_its_oxygens_on_Hf": 0.28}, "Sc": {"effective_coordination_number": 5.12, "oxygen_bond_angstrom": 2.084, "share_of_its_oxygens_on_Si": 0.23, "share_of_its_oxygens_on_Hf": 0.36}}, "Si_O_Si_bridges": 43, "oxygens_on_one_Si": 10, "O_O_bonds": 0}, "structure_from_the_learned_potentials": {"cell_angstrom": [10.5, 10.5, 31.0], "elements": "O O Si O O O O O O Si Si O Si Si Si O O O Si O O O Si O O O Si Si O O Si O O O Si O Si O O Si O O O O O Si O Si O Si Si O O Si Si Si O O O O O Si O O O O Si Si O O O O Hf O O Hf Hf O O Hf O O O Hf O O O O O O O O O Hf O O O Hf Hf O O Hf O Hf O O Hf O Hf O Hf O O O Hf O Hf Hf O O O O O Hf Hf O Hf Hf Hf Hf O O O O O O Hf O O O O Hf O O Nb O O Sc O O O O Sc O O O O O Nb O Sc O Sc O O Nb Nb O O Sc Sc Nb O Nb O O O O O O", "tags": "011110111000001011111011111000010110111000100010011000110110111011010101211221211111222112112222112221111222212121111222221121121111112211222222111111111111111111111111111111111111", "positions_angstrom": [[4.499, 5.243, 8.282], [1.835, 2.634, 10.137], [7.16, 4.1, 12.589], [8.171, 10.091, 14.925], [1.909, 8.692, 11.439], [5.368, 9.921, 8.112], [2.935, 9.813, 14.822], [8.208, 1.345, 11.186], [6.158, 6.046, 10.143], [0.792, 3.009, 8.932], [7.914, 2.068, 6.658], [8.447, 5.785, 8.792], [2.76, 0.124, 5.918], [0.438, 2.083, 6.148], [7.783, 5.954, 10.28], [2.792, 8.955, 5.504], [1.785, 5.697, 12.574], [8.501, 7.311, 10.813], [0.522, 6.054, 13.589], [7.975, 3.12, 13.68], [9.938, 9.329, 12.13], [0.823, 3.657, 5.763], [3.506, 8.586, 11.006], [5.908, 1.021, 10.121], [7.417, 8.507, 12.748], [3.524, 1.294, 16.622], [1.587, 2.173, 11.712], [3.788, 9.513, 8.305], [1.086, 4.467, 8.214], [6.609, 2.054, 5.653], [2.963, 7.455, 6.335], [3.81, 7.18, 10.266], [4.731, 3.863, 6.028], [6.527, 5.276, 13.453], [4.573, 5.796, 9.872], [4.02, 1.155, 5.499], [3.075, 4.682, 12.422], [6.312, 0.408, 12.728], [4.71, 8.835, 12.093], [8.201, 5.135, 7.334], [9.337, 1.757, 5.905], [6.716, 5.608, 6.765], [9.31, 2.249, 15.789], [8.079, 3.522, 7.362], [2.84, 0.066, 7.537], [6.01, 0.874, 8.528], [6.184, 2.937, 11.926], [5.057, 2.26, 6.186], [9.622, 5.495, 6.564], [9.693, 1.696, 10.744], [6.63, 1.445, 11.487], [3.342, 8.028, 7.812], [1.396, 0.926, 5.458], [5.08, 5.308, 6.753], [0.825, 9.935, 11.503], [9.228, 9.351, 15.868], [7.493, 1.018, 7.849], [10.496, 2.364, 12.007], [8.033, 4.724, 11.34], [1.676, 6.366, 6.352], [3.858, 4.806, 10.982], [6.004, 9.286, 13.011], [9.798, 2.835, 9.592], [4.261, 6.503, 5.955], [3.557, 9.736, 9.878], [9.84, 7.009, 13.012], [0.707, 5.04, 6.701], [8.91, 8.053, 12.208], [0.707, 1.94, 7.73], [2.569, 3.098, 12.597], [5.08, 1.998, 7.798], [4.199, 4.355, 16.203], [9.114, 4.729, 24.003], [5.585, 0.017, 21.732], [9.092, 6.07, 17.872], [3.863, 2.142, 25.109], [7.363, 2.143, 25.111], [5.255, 9.741, 17.456], [5.612, 6.091, 25.484], [2.094, 8.42, 18.998], [2.098, 10.236, 22.018], [4.102, 2.72, 20.957], [5.55, 7.626, 21.366], [9.236, 9.029, 19.42], [0.359, 8.865, 23.727], [9.115, 3.287, 25.533], [3.862, 8.865, 23.724], [0.398, 4.651, 20.221], [5.663, 5.047, 21.76], [3.866, 6.143, 23.525], [7.594, 4.668, 16.053], [10.494, 4.679, 16.396], [7.357, 8.864, 23.726], [9.107, 9.977, 24.01], [7.36, 6.145, 23.525], [9.108, 0.843, 25.483], [4.025, 7.44, 19.115], [0.329, 6.234, 21.434], [5.61, 9.981, 24.014], [7.367, 3.614, 23.717], [2.112, 3.284, 25.527], [0.295, 0.592, 21.342], [3.676, 9.91, 19.851], [5.644, 3.782, 19.985], [9.214, 7.396, 20.848], [0.363, 6.145, 23.524], [5.615, 4.731, 24.002], [5.611, 0.846, 25.49], [0.359, 7.388, 25.114], [9.092, 9.975, 21.94], [3.861, 7.389, 25.113], [7.236, 1.326, 16.94], [9.107, 8.533, 25.538], [5.692, 4.926, 18.245], [9.06, 3.584, 20.349], [2.008, 7.293, 20.862], [7.364, 6.404, 21.279], [0.361, 2.142, 25.107], [2.11, 6.089, 25.48], [3.865, 3.613, 23.715], [2.111, 0.842, 25.48], [0.359, 0.894, 23.524], [0.722, 1.039, 17.536], [7.59, 0.729, 21.31], [7.357, 7.389, 25.115], [6.999, 7.376, 19.23], [2.286, 3.692, 20.29], [2.11, 9.976, 24.008], [5.435, 8.867, 19.702], [3.852, 6.421, 21.337], [9.647, 3.047, 18.516], [7.158, 2.512, 20.482], [1.733, 1.83, 20.623], [9.254, 0.615, 19.713], [3.868, 0.894, 23.526], [2.11, 8.532, 25.536], [3.679, 0.781, 21.353], [9.031, 5.074, 21.921], [7.358, 0.895, 23.527], [0.363, 3.614, 23.713], [5.608, 8.536, 25.542], [2.114, 4.728, 24.002], [9.111, 6.091, 25.482], [5.613, 3.289, 25.528], [5.341, 1.2, 17.176], [5.509, 9.116, 14.546], [7.525, 4.94, 19.895], [3.64, 5.498, 17.803], [1.898, 6.559, 17.741], [9.408, 2.15, 21.659], [0.638, 9.522, 20.041], [3.98, 4.713, 13.748], [3.662, 2.915, 15.023], [2.336, 3.806, 18.283], [3.837, 5.032, 19.902], [7.219, 9.807, 19.865], [0.079, 0.356, 10.318], [1.054, 6.611, 15.019], [0.175, 6.64, 16.805], [2.22, 4.993, 21.935], [0.853, 3.063, 17.255], [0.199, 9.973, 15.444], [5.395, 5.608, 15.066], [6.442, 6.936, 16.437], [2.564, 9.34, 17.226], [9.071, 3.98, 15.191], [7.212, 6.051, 17.803], [3.962, 7.085, 15.868], [1.68, 2.235, 15.376], [7.433, 1.383, 14.868], [9.082, 1.253, 17.8], [4.136, 8.889, 15.925], [1.816, 0.609, 12.136], [1.732, 0.403, 16.03], [8.906, 9.715, 17.45], [5.212, 2.22, 18.656], [9.388, 7.75, 15.837], [5.484, 1.905, 15.245], [0.14, 8.015, 18.263], [10.195, 4.67, 13.817]]}, "structure_after_r2SCAN": {"cell_angstrom": [10.5, 10.5, 31.0], "elements": "O O Si O O O O O O Si Si O Si Si Si O O O Si O O O Si O O O Si Si O O Si O O O Si O Si O O Si O O O O O Si O Si O Si Si O O Si Si Si O O O O O Si O O O O Si Si O O O O Hf O O Hf Hf O O Hf O O O Hf O O O O O O O O O Hf O O O Hf Hf O O Hf O Hf O O Hf O Hf O Hf O O O Hf O Hf Hf O O O O O Hf Hf O Hf Hf Hf Hf O O O O O O Hf O O O O Hf O O Nb O O Sc O O O O Sc O O O O O Nb O Sc O Sc O O Nb Nb O O Sc Sc Nb O Nb O O O O O O", "tags": "011110111000001011111011111000010110111000100010011000110110111011010101211221211111222112112222112221111222212121111222221121121111112211222222111111111111111111111111111111111111", "positions_angstrom": [[4.499, 5.243, 8.282], [1.856, 2.638, 10.114], [7.258, 4.09, 12.528], [8.35, 10.066, 14.765], [1.951, 8.666, 11.45], [5.368, 9.921, 8.112], [3.151, 9.84, 14.684], [8.254, 1.288, 11.146], [6.189, 6.08, 10.141], [0.792, 3.009, 8.932], [7.914, 2.068, 6.658], [8.447, 5.785, 8.792], [2.76, 0.124, 5.918], [0.438, 2.083, 6.148], [7.812, 5.973, 10.267], [2.792, 8.955, 5.504], [1.874, 5.702, 12.415], [8.568, 7.325, 10.751], [0.636, 6.056, 13.454], [8.102, 3.13, 13.583], [9.988, 9.348, 12.105], [0.823, 3.657, 5.763], [3.54, 8.561, 10.996], [5.914, 1.022, 10.115], [7.486, 8.486, 12.662], [3.678, 1.322, 16.497], [1.64, 2.16, 11.684], [3.788, 9.513, 8.305], [1.086, 4.467, 8.214], [6.609, 2.054, 5.653], [2.963, 7.455, 6.335], [3.82, 7.154, 10.256], [4.731, 3.863, 6.028], [6.637, 5.287, 13.365], [4.616, 5.794, 9.85], [4.02, 1.155, 5.499], [3.142, 4.668, 12.329], [6.372, 0.388, 12.676], [4.781, 8.811, 12.038], [8.201, 5.135, 7.334], [9.337, 1.757, 5.905], [6.716, 5.608, 6.765], [9.495, 2.207, 15.612], [8.079, 3.522, 7.362], [2.84, 0.066, 7.537], [6.01, 0.874, 8.528], [6.26, 2.932, 11.89], [5.057, 2.26, 6.186], [9.622, 5.495, 6.564], [9.743, 1.652, 10.727], [6.684, 1.437, 11.453], [3.342, 8.028, 7.812], [1.396, 0.926, 5.458], [5.08, 5.308, 6.753], [0.886, 9.923, 11.482], [9.412, 9.336, 15.711], [7.493, 1.018, 7.849], [10.546, 2.309, 11.993], [8.103, 4.721, 11.274], [1.676, 6.366, 6.352], [3.938, 4.748, 10.907], [6.088, 9.265, 12.931], [9.811, 2.815, 9.597], [4.261, 6.503, 5.955], [3.556, 9.721, 9.876], [9.938, 7.007, 12.912], [0.707, 5.04, 6.701], [8.985, 8.055, 12.144], [0.707, 1.94, 7.73], [2.639, 3.09, 12.54], [5.08, 1.998, 7.798], [4.423, 4.361, 16.058], [9.346, 4.801, 23.789], [5.809, 0.053, 21.498], [9.323, 6.065, 17.759], [4.095, 2.214, 24.894], [7.595, 2.215, 24.896], [5.432, 9.758, 17.302], [5.844, 6.164, 25.27], [2.297, 8.465, 18.848], [2.324, 10.296, 21.806], [4.326, 2.777, 20.785], [5.778, 7.675, 21.197], [9.456, 9.063, 19.248], [0.591, 8.938, 23.513], [9.347, 3.359, 25.318], [4.094, 8.937, 23.51], [0.627, 4.692, 20.018], [5.885, 5.101, 21.552], [4.098, 6.215, 23.311], [7.845, 4.669, 15.982], [10.699, 4.662, 16.234], [7.589, 8.936, 23.512], [9.339, 10.05, 23.796], [7.592, 6.217, 23.311], [9.34, 0.915, 25.269], [4.24, 7.478, 18.976], [0.553, 6.271, 21.227], [5.842, 10.053, 23.799], [7.599, 3.687, 23.503], [2.344, 3.356, 25.312], [0.528, 0.659, 21.129], [3.887, 9.951, 19.651], [5.869, 3.816, 19.804], [9.439, 7.438, 20.658], [0.595, 6.218, 23.31], [5.847, 4.803, 23.788], [5.843, 0.918, 25.275], [0.591, 7.46, 24.899], [9.328, 10.031, 21.733], [4.093, 7.461, 24.899], [7.401, 1.318, 16.784], [9.339, 8.605, 25.324], [5.908, 4.953, 18.071], [9.285, 3.645, 20.14], [2.219, 7.342, 20.682], [7.586, 6.458, 21.07], [0.593, 2.214, 24.893], [2.342, 6.161, 25.266], [4.097, 3.685, 23.501], [2.343, 0.915, 25.266], [0.591, 0.966, 23.31], [0.914, 1.029, 17.357], [7.824, 0.78, 21.094], [7.589, 7.461, 24.9], [7.21, 7.405, 19.046], [2.513, 3.734, 20.098], [2.342, 10.048, 23.794], [5.664, 8.922, 19.549], [4.082, 6.47, 21.119], [9.88, 3.049, 18.332], [7.393, 2.548, 20.248], [1.97, 1.866, 20.385], [9.477, 0.646, 19.521], [4.1, 0.966, 23.312], [2.342, 8.604, 25.322], [3.898, 0.832, 21.137], [9.26, 5.122, 21.712], [7.59, 0.967, 23.313], [0.595, 3.686, 23.499], [5.84, 8.608, 25.328], [2.346, 4.8, 23.788], [9.343, 6.163, 25.268], [5.845, 3.361, 25.314], [5.502, 1.221, 17.02], [5.661, 9.06, 14.47], [7.744, 4.982, 19.699], [3.833, 5.526, 17.637], [2.089, 6.57, 17.61], [9.631, 2.208, 21.439], [0.859, 9.574, 19.851], [4.06, 4.74, 13.637], [3.845, 2.924, 14.878], [2.554, 3.836, 18.097], [4.055, 5.065, 19.703], [7.455, 9.837, 19.67], [0.144, 0.33, 10.283], [1.21, 6.601, 14.869], [0.37, 6.638, 16.681], [2.443, 5.048, 21.726], [1.079, 3.049, 17.094], [0.387, 9.943, 15.269], [5.482, 5.672, 14.925], [6.607, 6.937, 16.274], [2.742, 9.369, 17.065], [9.272, 3.96, 15.07], [7.425, 6.056, 17.615], [4.082, 7.075, 15.788], [1.86, 2.24, 15.202], [7.604, 1.362, 14.734], [9.268, 1.271, 17.614], [4.295, 8.881, 15.84], [1.886, 0.595, 12.098], [1.909, 0.404, 15.835], [9.101, 9.734, 17.28], [5.402, 2.233, 18.504], [9.555, 7.732, 15.714], [5.644, 1.895, 15.088], [0.352, 8.058, 18.089], [10.329, 4.661, 13.652]]}, "run_times": ["melt and quench of 2 cells with the learned potential PET-MAD, 64 runs (180 atoms): 2,268 to 5,567 s each on 4 vCPUs (AMD EPYC, Intel Xeon).", "r²SCAN relaxation, 128 runs (180 atoms): 93 to 1,139 s each on 16 vCPUs (AMD EPYC, Intel Xeon).", "HSE06 single point, 4 runs (180 atoms): 490 to 1,133 s each on 16 vCPUs (AMD EPYC, Intel Xeon)."]}